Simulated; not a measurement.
{"formula": "Ca2Ag3AlSn4", "space_group": "P-4m2", "property": "Mössbauer parameters", "of": {"nucleus": "119Sn"}, "method": {"name": "r²SCAN", "program": "dft", "known_error": "In our tests its isomer shifts missed 27 measured ones by 0.12 mm/s on average, and its splittings were typically a quarter off, and too large for tin(II)."}, "notes": ["The parameters are for atoms at rest. Velocities are for the γ ray of 23.87 keV. The splitting has the sign of eQVzz, for the excited level's tabulated quadrupole moment Q of −132 mb (Stone, IAEA, INDC(NDS)-0833, 2021). A site's number counts its element's sites in the structure's order.", "The isomer shift is against CaSnO₃ or SnO₂, from the density at the nucleus by a straight line that is fitted to the measured shifts of 27 sites. How well it ranks similar crystals hasn't been tested.", "Spin–orbit coupling is left out, which can move the gradients at and beside Sn. In our tests it moved some heavy elements' by next to nothing, and Bi's in Bi₂Se₃ by over half."], "structure": {"cell": {"a": 4.43, "c": 12.303}, "sites": [["Ca", "2g", 0, 0.5, 0.2495], ["Ag", "1a", 0, 0, 0], ["Ag", "2g", 0, 0.5, 0.6458], ["Al", "1b", 0.5, 0.5, 0], ["Sn", "1c", 0.5, 0.5, 0.5], ["Sn", "1d", 0, 0, 0.5], ["Sn", "2g", 0, 0.5, 0.8621]], "relaxed_in": "r²SCAN", "starting_structure": "a calculated one from the Alexandria database"}, "values": {"sites": {"Sn1": {"isomer_shift_mm_per_s": 2.16, "quadrupole_splitting_mm_per_s": 1.12, "Vzz_1e21_V_per_m2": -13.5, "asymmetry": 0, "Vzz_axis": "along c"}, "Sn2": {"isomer_shift_mm_per_s": 2.15, "quadrupole_splitting_mm_per_s": 1.17, "Vzz_1e21_V_per_m2": -14.1, "asymmetry": 0, "Vzz_axis": "along c"}, "Sn3": {"isomer_shift_mm_per_s": 1.75, "quadrupole_splitting_mm_per_s": 0.43, "Vzz_1e21_V_per_m2": -5.18, "asymmetry": 0.15, "Vzz_axis": "along c (towards a neighbouring Ag)"}}, "mean_isomer_shift_mm_per_s": 1.95}, "ground_state": {"method": "r²SCAN", "program": "dft", "energy_above_hull_meV_per_atom": 43, "magnetic_order": "none"}, "notes_on_the_results": {"notes": ["By Löwdin's projections, Sn1's valence shell holds 1.54 s and 2.97 p electrons, of which the p orbital along the axis of Vzz holds 1.22 electrons, and the two across it 0.88 each on average; Sn2's valence shell holds 1.54 s and 2.98 p electrons, of which the p orbital along the axis of Vzz holds 1.23 electrons, and the two across it 0.88 each on average; Sn3's valence shell holds 1.37 s and 3.33 p electrons, of which the p orbital along the axis of Vzz holds 1.15 electrons, and the two across it 1.09 each on average. These counts move charge from anions to cations, so they compare only between sites with like neighbours, and to about 0.03 electron. In our tests such counts followed large changes of a gradient, but not always those of about 10%. In a few test crystals an s electron was worth about +3.6 mm/s of shift, and a p electron −0.4."]}, "run_times": {"this_property": ["r²SCAN single point with electric field gradients, 2 runs (10 atoms): 14 s (768 k-points) and 29 s (1,690 k-points) on 16 vCPUs (AMD EPYC).", "r²SCAN single point (10 atoms, 384 k-points): 44 s on 4 vCPUs (AMD EPYC).", "Together these used 14 vCPU-minutes."]}}